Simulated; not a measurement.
{"formula": "Ca2TiO4", "space_group": "Fddd", "property": "orbital make-up of the electronic states", "method": {"name": "r²SCAN, with Löwdin's projections of the states", "program": "our DFT code", "known_error": "In our tests on 61 crystals, our DFT code and VASP agreed within 0.05 eV on a centre and 1 point on a share nine times in ten, but another choice of orbitals often changes a share by 10 to 60% of itself, and typically moves a centre by 0.1 eV, or by 0.3 for an early metal's d and 0.7 for a metal's p."}, "notes": ["Our DFT code projects the states on free atoms' orbitals, made orthogonal by Löwdin's method, and our own script averages over energy, so counts and shares are approximate.", "A shell's centre is the mean energy of the middle 80% of its filled states, over all its element's atoms, and its marks are the means around their 10% and 90% points. Its count includes its share of the bonds, so a formally empty shell has one too.", "What a shell has below the lowest energy that is counted, as in the 2s bands of N, O and F, is left out, so its count can be short.", "Energies are from the valence-band top, and states are counted down to −12 eV. A shell may have gaps between its marks, so its centre is a mean and needn't be a level. Weight in a distant band can pull a mark far out, and the centre too.", "The shares of the highest filled and the lowest empty state are means over any states that are degenerate with them. Those within 0.3 eV can differ, since a flatter band nearby can outweigh that state.", "The rest of the states lies in shells that aren't named, such as most elements' outer s, or in no orbital, as between the atoms. At the lowest empty state it is so large that the named shells are a poor description. Most metals' empty p shells aren't projected on, so their neighbours' counts and shares take in part of that weight.", "The empty d shell of Ca is projected on for the shares, and not for the counts.", "The d shell of Ca is wide enough to take in part of the neighbours' states, so its weight in the filled states can be too high.", "The remaining notes are on the crystal's structure and ground state.", "In a wide-gap oxide of Ti, V, Nb, Ta, Mo or W, the gap in r²SCAN is typically 0 to 15% below the measured edge of absorption, by our tests."], "caution": "The crystal's structure or ground state is in some doubt; see the notes after the results.", "values": {"filled_shells": {"Ti 3d": {"electrons_per_atom": 2.1, "centre_eV": -2.05, "lower_mark_eV": -2.7, "upper_mark_eV": -1.2}, "O 2p": {"electrons_per_atom": 5.1, "centre_eV": -1.38, "lower_mark_eV": -2.5, "upper_mark_eV": -0.4}}, "shares_within_0.3_eV_of_the_valence_band_top_percent": {"O 2p": 95, "Ca 3d": 3, "Ti 3d": 1, "the rest": 2}, "shares_within_0.3_eV_of_the_conduction_band_bottom_percent": {"Ti 3d": 37, "Ca 3d": 19, "O 2p": 7, "the rest": 36}, "shares_of_the_highest_filled_state_percent": {"O 2p": 97, "Ca 3d": 1, "Ti 3d": 1, "the rest": 1}, "shares_of_the_lowest_empty_state_percent": {"Ti 3d": 31, "Ca 3d": 20, "O 2p": 5, "the rest": 44}}, "structure": {"origin_choice": 2, "cell": {"a": 6.374, "b": 10.242, "c": 12.304}, "sites": [["Ca", "16f", 0.125, 0.4365, 0.125], ["Ti", "8a", 0.125, 0.125, 0.125], ["O", "32h", 0.0361, 0.2596, 0.4498]], "relaxed_in": "r²SCAN", "starting_structure": "a calculated one from the Alexandria database"}, "ground_state": {"method": "r²SCAN", "program": "our DFT code", "energy_above_hull_meV_per_atom": 47, "magnetic_order": "none"}, "notes_on_the_results": {"notes": ["The remaining notes are on the crystal's structure and ground state.", "The crystal lies 47 meV per atom above another structure of this formula, one built by analogy with a form of Ca₂GeO₄, in space group Pnma."]}, "run_times": {"this_property": ["Our DFT code, r²SCAN single point with density of states, 2 runs (14 atoms, 5×5×5 k-mesh, 11×11×11 k-mesh for the density of states): 16 to 18 s each on 16 vCPUs (AMD EPYC).", "Of these, the runs added for the analysis of the shells (methods run: r²SCAN) used 4.8 vCPU-minutes.", "Of these, the runs added for the analysis of the band edges (methods run: r²SCAN) used 4.3 vCPU-minutes.", "A calculation may also rest on runs that weren't added for it."]}}